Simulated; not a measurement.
{"formula": "InCrF6", "space_group": "C2/m", "property": "one free layer's structure and bands, and the energy to peel it off the crystal", "method": {"name": "r²SCAN+U+rVV10 (U = 1 eV on Cr), with HSE06 for the gap that is marked so", "program": "dft", "known_error": "Layers with moments or a Hubbard U are all but untested against measurement, and in our tests of r²SCAN+rVV10 on others its exfoliation energies lay within the wide scatter of measurements for three crystals and 35% under the one measurement for a fourth, the gaps of 11 monolayers were on average a fifth narrower than tunnelling spectra give on a substrate (which itself narrows them), and the ionisation energies of three dichalcogenides were within 0.15 eV of the usual values on a substrate, so that with the narrow gaps their affinities came out 0.4 to 0.6 eV too large, while wide-gap BN's ionisation energy was 1.5 eV too small. Those tests were all without HSE06."}, "notes": ["Here k is in the reciprocal vectors of the layer's cell.", "The layer's gap and levels depend on the Hubbard U, and on the program: in our tests on three such layers, two programs' gaps differed by 0.03 to 0.5 eV.", "The layer's values leave out spin–orbit coupling.", "The free layer keeps the order of spins that it has within the crystal, and no other was tried.", "The shortest contact between the crystal's layers is F–F.", "The layer was relaxed with about 14 Å of vacuum between its images, keeping its symmetry, and wasn't tested for distortions or unstable vibrations. Its cell is converged to about 0.3% by its stress, with any steps made between relaxations in fixed cells.", "The space group and the ground state are the bulk crystal's, as are the sizes of the errors in the later notes, though their warnings about the method hold for the layer too.", "The remaining notes are on the crystal's structure and ground state.", "In our tests on five chlorides and bromides, the gap in r²SCAN with a U was up to 1.5 eV too narrow. We have tested no fluoride, whose gap may be several eV too narrow.", "r²SCAN+U+rVV10 can choose the wrong magnetic order, or give one to a crystal that really has none."], "caution": "Some of these results are doubtful; see the notes after them.", "structure": {"free_layer": {"layer_group_in_its_standard_setting": "cmmm", "cell": {"a": 5.049, "b": 5.049, "gamma": 103.72}, "columns": ["element", "x", "y", "height_Å", "moment_within_its_sphere_μB"], "atoms": [["In", 0.0, 0.0, 0.0, 0.0], ["Cr", 0.5, 0.5, 0.0, 2.41], ["F", 0.2675, 0.2675, -1.261, 0.01], ["F", 0.7325, 0.7325, -1.261, 0.01], ["F", 0.2603, 0.7397, 0.0, 0.02], ["F", 0.7397, 0.2603, 0.0, 0.02], ["F", 0.2675, 0.2675, 1.261, 0.01], ["F", 0.7325, 0.7325, 1.261, 0.01]], "relaxed_in": "r²SCAN+U+rVV10 (U = 1 eV on Cr)"}, "bulk_crystal": {"cell": {"a": 5.073, "b": 8.087, "c": 5.015, "beta": 102.94}, "sites": [["In", "2a", 0, 0, 0], ["Cr", "2d", 0, 0.5, 0.5], ["F", "4i", 0.2416, 0, 0.7208], ["F", "8j", 0.2192, 0.345, 0.7449]], "relaxed_in": "r²SCAN+U+rVV10 (U = 1 eV on Cr)", "starting_structure": "a calculated one from the Alexandria database"}}, "values": {"exfoliation_energy_meV_per_Å2": 20.6, "exfoliation_energy_meV_per_atom": 64, "layer_band_gap_eV": 3.61, "layer_gap_is_direct": null, "layer_least_direct_gap_within_one_spin_eV": 3.61, "layer_least_direct_gap_at": "k = (0.5, −0.5)", "layer_band_gap_hse06_eV": 5.28, "layer_ionisation_energy_eV": 8.3, "layer_electron_affinity_eV": 4.7, "layer_magnetic_order": "ferromagnetic", "layer_net_moment_μB_per_formula_unit": 3.0, "layer_thickness_between_outermost_nuclei_Å": 2.52, "layer_strain_when_freed_percent": {"least": -1.0, "greatest": 0.9}, "layer_spacing_in_the_crystal_Å": 4.04, "shortest_contact_between_layers_Å": 2.8}, "ground_state": {"method": "r²SCAN+U+rVV10", "program": "dft", "energy_above_hull_meV_per_atom": 66, "magnetic_order": "ferromagnetic", "kind_of_order_is_decided_in_this_method": false}, "notes_on_the_results": {"notes": ["The layer's gap comes out indirect, with its valence top at Γ and its conduction bottom at k = (0.5, −0.5), but by under 0.1 eV, too little for the method to settle.", "In HSE06, by the DFT code, at the same positions and without spin–orbit coupling, the layer's gap is 5.28 eV. The crystal's gap in HSE06 is 5.28 eV.", "The remaining notes are on the crystal's structure and ground state.", "Another structure of this formula, one from Alexandria in space group R-3, lies 65 meV per atom below the crystal.", "The magnetic order is undecided, since the lowest states are too close to rank with confidence."]}, "run_times": {"this_property": ["r²SCAN+U+rVV10 single point, 6 runs (8 atoms, spin-polarised): from 11 s (25 k-points, cell with vacuum) to 16 s (175 k-points) on 4 vCPUs, summing to 84 s.", "r²SCAN+U+rVV10 single point, 5 runs (8 atoms, 175 k-points, spin-polarised): 7 to 10 s each on 16 vCPUs (AMD EPYC), summing to 41 s.", "r²SCAN+U+rVV10 relaxation in a fixed cell, 5 runs (8 atoms, 25 k-points, spin-polarised, cell with vacuum): from 9 s to 14 s (both of those: 3 steps) on 16 vCPUs (AMD EPYC), summing to 54 s.", "r²SCAN+U+rVV10 single point with band energies (8 atoms, 25 k-points, bands at 35 k-points, spin-polarised, cell with vacuum): 9 s on 16 vCPUs (AMD EPYC).", "r²SCAN+U+rVV10 single point with band energies (8 atoms, 25 k-points, bands at 12 k-points, spin-polarised, cell with vacuum): 13 s on 4 vCPUs (AMD EPYC).", "HSE06 single point with band energies, 2 runs (8 atoms, spin-polarised): 15 s (16 k-points, bands at 1 k-point, cell with vacuum) and 16 s (63 k-points, bands at 5 k-points) on 16 vCPUs (AMD EPYC).", "Together these used 42 vCPU-minutes."]}}